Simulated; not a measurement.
{"material": "amorphous Si₈₆Ba₁₄ oxynitride with 83% N", "family": "silicate glasses and oxynitrides", "design": {"base": "Si", "second": "Ba", "second_percent": 14, "third": null, "third_percent": 0, "fourth": null, "fourth_percent": 0, "nitrogen": 83}, "nominal_atomic_percent": {"Ba": 6.05, "N": 47.14, "O": 9.65, "Si": 37.16}, "method": "One cell of this glass, which learned potentials quenched from the melt and DFT then relaxed. One cell's values scatter about the glass's. Springs kept the hot anions from pairing. So fast a quench leaves more disorder than a real glass has, and the composition may really crystallise or unmix. VASP then calculated the cells in r²SCAN+rVV10 at one k-point, without spin. A cell counts as relaxed if no force is over 0.15 eV/Å. A learned potential proposes how the ions follow a strain or a field, and directions in which it slides are pinned. That can leave one cell's modulus a fifth too high. The moduli are Voigt's averages, an upper bound. Neighbours are counted within 1.32 times the cation's usual distance to its three nearest anions, and their means are over the cations. The mean bond length averages each kind of bond's median. The formation energy is from the elements' crystals and molecules, whose runs had their own cutoff and k-meshes, with no correction. The electrons' responses are plain r²SCAN's. The spectrum is of independent electrons on a finer mesh, with the empty bands raised by HSE06's shift. Tauc's line is fitted where α is 30,000 to 200,000 per cm, and no gap is given where it ends well below the cells' lowest transitions. The index is at 633 nm, from ε∞ in a finite field, with that spectrum's dispersion.", "check_against_measurements": {"summary": "Against measurements on dense films and bulk glasses of oxides and oxynitrides, this method's mean error, and its root-mean-square error in a change, were: density 1% low and 5% (45 cases); Young's modulus 18% low and 21% (29 cases); index 1% high and 3% (34 cases); dielectric constant κ 3% low and 37% (76 cases); Tauc gap 13% low and 23% (31 cases, and 1 with no value). Over amorphous materials of all sorts, they were 1% high and 2% for 50 bond lengths, and 1% high and 13% for 53 coordination numbers. No formation energy or thermal conductivity was compared.", "properties": {"density": {"bar": "met", "least_change_taken_as_resolved": "12%"}, "Young's modulus": {"bar": "missed, with an error in a change of 21% (23% among films), against a bar of 11% and 64% for predicting no change", "least_change_taken_as_resolved": "26%"}, "refractive index": {"bar": "missed, with an error in a change of 4.1% among films, against a bar of 3.5% and 19% for predicting no change", "least_change_taken_as_resolved": "7%"}, "dielectric constant κ": {"bar": "missed, with an error in a change of 37% (45% among films), against a bar of 15% and 90% for predicting no change", "least_change_taken_as_resolved": "57%"}, "Tauc gap": {"bar": "missed, with an error in a change of 23%, against a bar of 9% and 39% for predicting no change", "least_change_taken_as_resolved": "26%"}, "mean bond length": {"bar": "missed, with an error in a change of 2.7% among films, against a bar of 2% and 22% for predicting no change", "least_change_taken_as_resolved": "4%"}, "mean coordination number": {"bar": "missed, with an error in a change of 13% (15% among films), against a bar of 10% and 69% for predicting no change", "least_change_taken_as_resolved": "17%"}}}, "atoms_in_the_cell": {"Ba": 6, "N": 48, "O": 10, "Si": 38}, "density_g_per_cm3": 3.289, "youngs_modulus_gpa": 129.282, "mean_coordination": 4.409, "mean_bond_length_angstrom": 1.987, "formation_energy_ev_per_atom": -1.384, "static_dielectric_constant": 8.699, "refractive_index": 1.912, "tauc_gap_ev": 4.439, "bulk_modulus_gpa": 91.874, "shear_modulus_gpa": 51.081, "electronic_dielectric_constant": 3.548, "hse06_gap_between_levels_at_gamma_ev": 3.693, "failures": [], "structure_from_the_learned_potential": {"cubic_cell_side_angstrom": 11.096, "positions_angstrom": {"Ba": [[3.522, 10.406, 4.606], [9.325, 8.025, 1.857], [8.945, 2.253, 6.815], [10.688, 8.136, 9.727], [5.958, 9.325, 9.937], [2.151, 3.837, 7.827]], "N": [[3.349, 2.431, 11.06], [2.635, 1.543, 2.874], [4.802, 6.441, 3.059], [0.75, 1.012, 1.39], [2.781, 7.747, 4.704], [9.966, 1.182, 10.09], [5.865, 7.215, 0.385], [1.394, 8.686, 7.519], [4.658, 1.013, 1.715], [4.575, 3.468, 8.785], [5.293, 5.879, 7.739], [3.61, 1.579, 6.558], [4.483, 5.148, 5.158], [10.732, 9.937, 0.571], [0.6, 6.377, 3.509], [6.9, 2.325, 2.017], [4.321, 3.861, 2.273], [0.082, 3.799, 9.798], [6.832, 4.327, 3.817], [3.951, 5.365, 10.537], [5.945, 0.529, 6.499], [8.711, 3.445, 0.205], [1.399, 6.247, 9.823], [9.221, 3.645, 2.622], [10.699, 5.461, 1.032], [1.639, 9.139, 2.561], [6.657, 4.923, 10.099], [1.926, 4.733, 0.999], [7.197, 5.777, 6.112], [0.774, 3.661, 3.162], [5.516, 7.771, 5.456], [6.245, 3.22, 6.466], [6.359, 10.198, 4.156], [10.705, 1.643, 3.985], [2.633, 10.485, 0.65], [5.213, 2.124, 4.219], [7.06, 8.352, 7.722], [3.638, 7.96, 9.257], [9.879, 4.306, 5.235], [7.927, 1.409, 4.368], [6.872, 8.228, 2.768], [8.613, 10.558, 6.12], [6.811, 10.664, 1.106], [6.253, 2.05, 10.564], [8.296, 8.326, 5.172], [9.243, 1.019, 1.709], [0.062, 8.84, 4.927], [4.609, 9.048, 2.155]], "O": [[3.83, 9.961, 7.409], [11.035, 6.564, 6.175], [4.497, 0.689, 9.084], [9.076, 6.27, 3.954], [9.461, 10.281, 3.482], [8.378, 7.228, 10.423], [7.931, 5.717, 1.317], [8.47, 3.137, 9.001], [2.827, 7.643, 0.668], [9.866, 8.614, 7.283]], "Si": [[6.744, 8.495, 4.457], [4.21, 6.872, 4.666], [9.322, 0.799, 3.391], [0.864, 5.123, 2.261], [4.204, 2.231, 2.855], [1.042, 10.342, 1.381], [10.344, 3.352, 3.878], [7.961, 5.232, 4.738], [6.193, 1.133, 1.0], [10.529, 5.891, 4.771], [9.212, 4.75, 1.309], [3.027, 1.034, 1.093], [6.17, 9.856, 2.408], [5.15, 2.069, 5.966], [9.863, 2.821, 10.004], [9.543, 9.496, 4.898], [5.501, 7.511, 1.962], [1.344, 7.991, 3.884], [5.117, 4.986, 9.271], [8.305, 8.933, 6.822], [4.64, 2.193, 9.833], [7.323, 3.378, 10.176], [7.181, 6.328, 11.019], [5.094, 4.839, 3.509], [2.913, 8.749, 8.047], [0.994, 1.958, 2.825], [7.124, 0.09, 5.33], [4.428, 0.407, 7.464], [0.202, 8.173, 6.526], [0.743, 5.016, 10.764], [3.076, 9.022, 1.47], [8.495, 2.485, 1.607], [3.481, 4.142, 0.659], [2.937, 6.802, 10.317], [10.328, 0.503, 0.447], [6.29, 7.094, 6.924], [5.72, 4.78, 6.393], [6.796, 2.584, 3.688]]}}, "structure_relaxed_by_dft": {"cubic_cell_side_angstrom": 11.12, "positions_angstrom": {"Ba": [[3.569, 10.422, 4.632], [9.305, 8.089, 1.83], [8.956, 2.203, 6.856], [10.723, 8.185, 9.728], [5.991, 9.343, 9.945], [2.29, 4.008, 7.979]], "N": [[3.345, 2.448, 11.065], [2.627, 1.589, 2.891], [4.786, 6.446, 3.039], [0.762, 1.049, 1.412], [2.782, 7.751, 4.695], [10.063, 1.223, 10.118], [5.868, 7.235, 0.373], [1.395, 8.595, 7.522], [4.637, 1.019, 1.707], [4.738, 3.439, 8.832], [5.32, 5.852, 7.74], [3.639, 1.596, 6.629], [4.512, 5.139, 5.133], [10.749, 10.006, 0.585], [0.582, 6.408, 3.487], [6.907, 2.304, 2.06], [4.338, 3.86, 2.256], [0.045, 3.885, 9.8], [6.857, 4.331, 3.813], [3.935, 5.341, 10.513], [5.955, 0.502, 6.528], [8.719, 3.464, 0.203], [1.403, 6.291, 9.888], [9.229, 3.663, 2.602], [10.709, 5.498, 1.045], [1.648, 9.166, 2.563], [6.712, 4.971, 10.114], [1.916, 4.723, 1.0], [7.22, 5.775, 6.088], [0.735, 3.711, 3.198], [5.516, 7.78, 5.463], [6.286, 3.205, 6.434], [6.384, 10.212, 4.169], [10.709, 1.668, 4.0], [2.621, 10.521, 0.663], [5.204, 2.105, 4.234], [7.093, 8.325, 7.734], [3.647, 7.964, 9.275], [9.754, 4.361, 5.144], [7.945, 1.402, 4.405], [6.864, 8.222, 2.777], [8.642, 10.548, 6.151], [6.821, 10.669, 1.119], [6.281, 2.051, 10.639], [8.31, 8.34, 5.167], [9.243, 1.032, 1.718], [0.054, 8.823, 4.934], [4.62, 9.073, 2.16]], "O": [[3.8, 9.989, 7.443], [11.065, 6.506, 6.156], [4.529, 0.678, 9.145], [9.06, 6.299, 3.951], [9.484, 10.307, 3.509], [8.385, 7.337, 10.465], [7.945, 5.759, 1.31], [8.475, 3.118, 9.021], [2.859, 7.668, 0.676], [9.893, 8.539, 7.295]], "Si": [[6.751, 8.492, 4.467], [4.217, 6.866, 4.663], [9.325, 0.803, 3.407], [0.86, 5.146, 2.257], [4.212, 2.237, 2.862], [1.039, 10.371, 1.401], [10.318, 3.371, 3.867], [8.048, 5.199, 4.74], [6.201, 1.117, 1.039], [10.514, 5.947, 4.717], [9.214, 4.779, 1.307], [2.99, 1.058, 1.092], [6.192, 9.856, 2.426], [5.159, 2.064, 5.989], [9.882, 2.861, 10.023], [9.566, 9.508, 4.91], [5.494, 7.519, 1.947], [1.349, 8.001, 3.867], [5.174, 4.994, 9.288], [8.332, 8.896, 6.833], [4.686, 2.185, 9.893], [7.318, 3.393, 10.192], [7.21, 6.375, 11.033], [5.14, 4.847, 3.48], [2.91, 8.746, 8.068], [0.986, 2.004, 2.858], [7.143, 0.072, 5.355], [4.446, 0.407, 7.518], [0.203, 8.116, 6.516], [0.718, 5.061, 10.801], [3.091, 9.058, 1.468], [8.489, 2.501, 1.609], [3.481, 4.139, 0.652], [2.958, 6.818, 10.353], [10.372, 0.556, 0.472], [6.328, 7.067, 6.915], [5.763, 4.775, 6.368], [6.799, 2.587, 3.734]]}}, "run_times": ["melt and quench on the learned potential PET-MAD-S 1.6 (with VASP's single points, to correct its pressure), 6 runs (97 to 102 atoms): 5,906 to 9,650 s each on 4 vCPUs (AMD EPYC, Intel Xeon).", "r²SCAN+rVV10 relaxation in VASP, 6 runs (97 to 102 atoms): 317 to 1,073 s each on 16 vCPUs (AMD EPYC, Intel Xeon).", "r²SCAN response to a field in VASP, 4 runs (97 to 102 atoms): 620 to 1,733 s each on 16 vCPUs (AMD EPYC, Intel Xeon).", "r²SCAN+rVV10 force constants in VASP, 4 runs (97 to 102 atoms): 595 to 760 s each on 16 vCPUs (AMD EPYC).", "r²SCAN+rVV10 elastic constants in VASP, 6 runs (97 to 102 atoms): 777 to 1,503 s each on 16 vCPUs (AMD EPYC, Intel Xeon).", "HSE06 levels in VASP, 4 runs (97 to 102 atoms): 122 to 231 s each on 16 vCPUs (AMD EPYC, Intel Xeon).", "r²SCAN optical spectrum in VASP, 4 runs (97 to 102 atoms): 420 to 964 s each on 16 vCPUs (AMD EPYC, Intel Xeon)."]}